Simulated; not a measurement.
{"formula": "ScZrGe4", "space_group": "Amm2", "property": "optical response and colour of a metal", "method": {"name": "r²SCAN", "program": "dft", "known_error": "In our tests on 21 metals, its reflectance near 633 nm missed the measured one by 4 percentage points in the median, but by 19 to 28 in copper, TiN and AuAl₂, and in an earlier test by 38 in VN."}, "notes": ["The spectrum is that of independent particles, without local fields or spin–orbit coupling. The free electrons' damping isn't calculated, but taken as 0.1 eV. The transitions between bands are smeared by 0.1 eV, and their lifetimes, which would smooth peaks and dips, are left out.", "A reflectance is a flat surface's at normal incidence, and the colour is that of its mirror reflection in daylight. They and ε are means over polarisations. The film is free-standing and has that mean ε, and the sunlight is AM1.5G. The sphere is far smaller than the wavelength, and a value for a range is a mean over photon energy.", "The lowest plasmon is taken as the first energy at which ε₁ rises through zero with an ε₂ under 2, or under 5 if that zero is sharp. The strongest peak of energy loss can lie far higher. Over 8 eV ε₁ often grazes zero, so the plasmon can be many eV wide, and another zero could have counted. Its energy hasn't been tested against measurement."], "structure": {"cell": {"a": 3.767, "b": 3.827, "c": 15.238}, "sites": [["Sc", "2a", 0, 0, 0], ["Zr", "2b", 0.5, 0, 0.2108], ["Ge", "2a", 0, 0, 0.3558], ["Ge", "2a", 0, 0, 0.6603], ["Ge", "2b", 0.5, 0, 0.5484], ["Ge", "2b", 0.5, 0, 0.854]], "relaxed_in": "r²SCAN", "starting_structure": "a calculated one, made by putting other elements into a structure from the Materials Project or the Crystallography Open Database and relaxing it with the learned potential PET-OMat"}, "values": {"unscreened_plasma_energy_of_free_electrons_eV": 4.24, "least_unscreened_plasma_energy_over_polarisations_eV": 2.74, "polarisation_of_plasmon_and_onset": "along b", "lowest_plasmon_eV": 17.39, "interband_onset_eV": null, "reflectance_percent": {"450 nm": 53, "550 nm": 55, "633 nm": 58, "650 nm": 59}, "permittivity_at_633_nm": {"ε1": -0.61, "ε2": 24}, "interband_ε2": {"0.5 eV": 58, "0.75 eV": 31, "1 eV": 35, "1.25 eV": 37, "1.5 eV": 33, "2 eV": 23, "3 eV": 19, "5 eV": 13}, "plasmonic_quality_−ε1/ε2_at_633_nm": 0.03, "colour_CIELAB": {"L*": 79, "a*": 2, "b*": 2, "C*": 3}, "sunlight_absorbed_by_an_opaque_piece_percent": 41, "daylight_through_a_10_nm_film_percent": 21, "width_of_hyperbolic_range_eV": 0.0, "absorption_of_a_small_sphere_in_water_um2_per_um3": {"400 to 700 nm": 12, "700 to 1350 nm": 3.8}, "mean_interband_ε2_from_800_to_2500_nm": 36}, "ground_state": {"method": "r²SCAN", "program": "dft", "energy_above_hull_meV_per_atom": 0, "magnetic_order": "none"}, "notes_on_the_results": {"notes": ["The free electrons' plasma energy is 4.24 eV (4.7 along a, 5.0 along b and 2.7 along c). The plasmon is given for light polarised along b, where the crystal conducts best. That polarisation's ε₁ first rises through zero at 2.51 eV, but with an ε₂ of 17 that is too damped to count as a plasmon. The lowest zero that is sharp, or has little loss, is the plasmon at 17.39 eV.", "For light polarised along b, the ε₂ of the transitions between bands is already over 1 at 0.3 eV, the lowest energy that is looked at, so no onset is given. A clear window, in which it stays under 1 just above the plasmon, is looked for only where the plasmon lies under 5 eV.", "At 633 nm, by axis, ε is −6.1 + 23i along a, −5.5 + 23i along b and 9.7 + 25i along c. Depending on the polarisation, it reflects 61% along a, 61% along b and 53% along c, a contrast of 8 points.", "The absorption of a small sphere of it in water has no strong, clear peak between 0.5 and 5 eV, but rises to 41 μm² per μm³ by 5 eV. The sphere's plasmon needs ε₁ near −3.5 and a small ε₂.", "From 0.65 eV to 2.50 eV, ε₁ is negative for one polarisation and positive for another, and that is the widest of several such stretches. But to count as hyperbolic it has to be larger in size than ε₂ in both, and no such range is 0.05 eV wide. Within that stretch it comes nearest at 0.75 eV, where ε is −3.7 + 42i along a, −26 + 43i along b and 13 + 21i along c."]}, "run_times": {"this_property": ["r²SCAN single point with independent-particle optics (6 atoms, 512 k-points, 256-point k-mesh for the optics, 83 bands, k·p interpolation between the k-points): 81 s on 4 vCPUs (AMD EPYC)."]}}